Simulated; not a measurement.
{"series": "β-hydride elimination, as the crystal changes (reaction: C(CH₃)₃* → H* + CH₂C(CH₃)₂(g); face: (001)-2×1; cover of the other sites: none; site: the two atoms of one dimer; other atom's group: H)", "what_changes": "the crystal", "about": "These values are gathered from the members' own records, and the series may have further members that aren't given here. A pair of members is compared in the methods that have both. The methods disagree on it if two put it in opposite orders, each by more than any stated margin, and it's otherwise too close to tell if one is within that margin. Signs are counted likewise. A percentage is null where the mean size is within the margin. Agreement between methods doesn't show that they're right.", "quantities": [{"quantity": "the barrier from the lowest earlier minimum on the surface to the saddle, in eV", "methods_and_checks": ["Plane-wave PAW DFT on slabs in the DFT code, with no zero-point terms. A learned potential proposed the structures, r²SCAN+rVV10 converged them, and any other method is a single point on those. Too few measurements were found to check this sort of step. Against 2 barriers to ethylene's leaving from ethyl groups on Si(001), with and without Ge, with zero-point terms added and the lowest of our mechanisms for each, r²SCAN+rVV10 was off by 0.06 eV on average (3% of their mean size), and too high in 1. On the same structures the error was 0.17 eV (9%) in HSE06-D3(BJ), 0.16 eV (8%) in rev-vdW-DF2, 0.59 eV (31%) in RPBE. Both references rest on desorption peaks with an assumed prefactor, and are uncertain by about 15%. RPBE has no dispersion term, so can put a state that dispersion binds, as it does a large adsorbed molecule, far too high. The methods' agreement is therefore also counted without it."], "members": [{"member": "Ge, at the two atoms of one dimer (Ge–C(CH₃)₃ and Ge–H)", "r²SCAN+rVV10": 1.91, "HSE06-D3(BJ)": 2.1, "rev-vdW-DF2": 1.79, "RPBE": 1.87}, {"member": "Si, at the two atoms of one dimer (Si–C(CH₃)₃ and Si–H)", "note": "Its own record lists a doubt.", "r²SCAN+rVV10": 1.91, "HSE06-D3(BJ)": 2.11, "rev-vdW-DF2": 1.8, "RPBE": 1.89}], "agreement": {"margin": 0.03, "all methods but RPBE": {"on_each_member's_sign": {"agree": 2, "disagree": 0}, "on_each_pair's_order": {"agree": 0, "disagree": 0, "too_close_to_tell": 1}}, "all methods": {"on_each_member's_sign": {"agree": 2, "disagree": 0}, "on_each_pair's_order": {"agree": 0, "disagree": 0, "too_close_to_tell": 1}}, "HSE06-D3(BJ) against r²SCAN+rVV10": {"on_each_member's_sign": {"agree": 2, "disagree": 0}, "on_each_pair's_order": {"agree": 0, "disagree": 0, "too_close_to_tell": 1}, "mean_difference": 0.195, "mean_absolute_difference_as_percent_of_the_mean_size": 10.2, "mean_absolute_difference_in_changes_between_members_as_percent_of_their_mean_size": null}, "rev-vdW-DF2 against r²SCAN+rVV10": {"on_each_member's_sign": {"agree": 2, "disagree": 0}, "on_each_pair's_order": {"agree": 0, "disagree": 0, "too_close_to_tell": 1}, "mean_difference": -0.115, "mean_absolute_difference_as_percent_of_the_mean_size": 6.0, "mean_absolute_difference_in_changes_between_members_as_percent_of_their_mean_size": null}, "RPBE against r²SCAN+rVV10": {"on_each_member's_sign": {"agree": 2, "disagree": 0}, "on_each_pair's_order": {"agree": 0, "disagree": 0, "too_close_to_tell": 1}, "mean_difference": -0.03, "mean_absolute_difference_as_percent_of_the_mean_size": 1.6, "mean_absolute_difference_in_changes_between_members_as_percent_of_their_mean_size": null}}}, {"quantity": "the largest rise on the whole way from the reactants to the products, any desorption included, in eV", "methods_and_checks": ["Plane-wave PAW DFT on slabs in the DFT code, with no zero-point terms. A learned potential proposed the structures, r²SCAN+rVV10 converged them, and any other method is a single point on those. Too few measurements were found to check this sort of step. Against 2 barriers to ethylene's leaving from ethyl groups on Si(001), with and without Ge, with zero-point terms added and the lowest of our mechanisms for each, r²SCAN+rVV10 was off by 0.06 eV on average (3% of their mean size), and too high in 1. On the same structures the error was 0.17 eV (9%) in HSE06-D3(BJ), 0.16 eV (8%) in rev-vdW-DF2, 0.59 eV (31%) in RPBE. Both references rest on desorption peaks with an assumed prefactor, and are uncertain by about 15%. RPBE has no dispersion term, so can put a state that dispersion binds, as it does a large adsorbed molecule, far too high. The methods' agreement is therefore also counted without it."], "members": [{"member": "Ge, at the two atoms of one dimer (Ge–C(CH₃)₃ and Ge–H)", "r²SCAN+rVV10": 1.91, "HSE06-D3(BJ)": 2.1, "rev-vdW-DF2": 1.79, "RPBE": 1.87}, {"member": "Si, at the two atoms of one dimer (Si–C(CH₃)₃ and Si–H)", "note": "Its own record lists a doubt.", "r²SCAN+rVV10": 1.91, "HSE06-D3(BJ)": 2.11, "rev-vdW-DF2": 1.85, "RPBE": 1.89}], "agreement": {"margin": 0.03, "all methods but RPBE": {"on_each_member's_sign": {"agree": 2, "disagree": 0}, "on_each_pair's_order": {"agree": 0, "disagree": 0, "too_close_to_tell": 1}}, "all methods": {"on_each_member's_sign": {"agree": 2, "disagree": 0}, "on_each_pair's_order": {"agree": 0, "disagree": 0, "too_close_to_tell": 1}}, "HSE06-D3(BJ) against r²SCAN+rVV10": {"on_each_member's_sign": {"agree": 2, "disagree": 0}, "on_each_pair's_order": {"agree": 0, "disagree": 0, "too_close_to_tell": 1}, "mean_difference": 0.195, "mean_absolute_difference_as_percent_of_the_mean_size": 10.2, "mean_absolute_difference_in_changes_between_members_as_percent_of_their_mean_size": null}, "rev-vdW-DF2 against r²SCAN+rVV10": {"on_each_member's_sign": {"agree": 2, "disagree": 0}, "on_each_pair's_order": {"agree": 0, "disagree": 0, "too_close_to_tell": 1}, "mean_difference": -0.09, "mean_absolute_difference_as_percent_of_the_mean_size": 4.7, "mean_absolute_difference_in_changes_between_members_as_percent_of_their_mean_size": null}, "RPBE against r²SCAN+rVV10": {"on_each_member's_sign": {"agree": 2, "disagree": 0}, "on_each_pair's_order": {"agree": 0, "disagree": 0, "too_close_to_tell": 1}, "mean_difference": -0.03, "mean_absolute_difference_as_percent_of_the_mean_size": 1.6, "mean_absolute_difference_in_changes_between_members_as_percent_of_their_mean_size": null}}}, {"quantity": "the reaction energy, in eV", "methods_and_checks": ["Plane-wave PAW DFT on slabs in the DFT code, with no zero-point terms. A learned potential proposed the structures, r²SCAN+rVV10 converged them, and any other method is a single point on those. Too few measurements were found to check this sort of step. Against 2 barriers to ethylene's leaving from ethyl groups on Si(001), with and without Ge, with zero-point terms added and the lowest of our mechanisms for each, r²SCAN+rVV10 was off by 0.06 eV on average (3% of their mean size), and too high in 1. On the same structures the error was 0.17 eV (9%) in HSE06-D3(BJ), 0.16 eV (8%) in rev-vdW-DF2, 0.59 eV (31%) in RPBE. Both references rest on desorption peaks with an assumed prefactor, and are uncertain by about 15%. RPBE has no dispersion term, so can put a state that dispersion binds, as it does a large adsorbed molecule, far too high. The methods' agreement is therefore also counted without it."], "members": [{"member": "Ge, at the two atoms of one dimer (Ge–C(CH₃)₃ and Ge–H)", "r²SCAN+rVV10": 1.52, "HSE06-D3(BJ)": 1.64, "rev-vdW-DF2": 1.41, "RPBE": 0.62}, {"member": "Si, at the two atoms of one dimer (Si–C(CH₃)₃ and Si–H)", "note": "Its own record lists a doubt.", "r²SCAN+rVV10": 1.57, "HSE06-D3(BJ)": 1.69, "rev-vdW-DF2": 1.48, "RPBE": 0.66}], "agreement": {"margin": 0.03, "all methods but RPBE": {"on_each_member's_sign": {"agree": 2, "disagree": 0}, "on_each_pair's_order": {"agree": 1, "disagree": 0}}, "all methods": {"on_each_member's_sign": {"agree": 2, "disagree": 0}, "on_each_pair's_order": {"agree": 1, "disagree": 0}}, "HSE06-D3(BJ) against r²SCAN+rVV10": {"on_each_member's_sign": {"agree": 2, "disagree": 0}, "on_each_pair's_order": {"agree": 1, "disagree": 0}, "mean_difference": 0.12, "mean_absolute_difference_as_percent_of_the_mean_size": 7.8, "mean_absolute_difference_in_changes_between_members_as_percent_of_their_mean_size": 0.0}, "rev-vdW-DF2 against r²SCAN+rVV10": {"on_each_member's_sign": {"agree": 2, "disagree": 0}, "on_each_pair's_order": {"agree": 1, "disagree": 0}, "mean_difference": -0.1, "mean_absolute_difference_as_percent_of_the_mean_size": 6.5, "mean_absolute_difference_in_changes_between_members_as_percent_of_their_mean_size": 40.0}, "RPBE against r²SCAN+rVV10": {"on_each_member's_sign": {"agree": 2, "disagree": 0}, "on_each_pair's_order": {"agree": 1, "disagree": 0}, "mean_difference": -0.905, "mean_absolute_difference_as_percent_of_the_mean_size": 58.6, "mean_absolute_difference_in_changes_between_members_as_percent_of_their_mean_size": 20.0}}}]}